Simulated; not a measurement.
{"formula": "Cs4RbF5", "space_group": "I4/m", "property": "Bader charges", "method": {"name": "r²SCAN, with Bader's analysis of the density", "program": "our DFT code", "known_error": "In our tests on over 100 crystals, our DFT code's and VASP's mean charges of an element differed by 0.01 e in the median, and by about 0.3 e at most, in perchlorates, where our DFT code's match a calculation with all the electrons."}, "notes": ["A Bader charge is not an oxidation state: in a salt it's usually smaller, and in an alloy it also counts how the atoms share the space.", "Our own script averages the atoms' charges, and gives any maximum of the density on a bond between two like atoms of a non-metal or metalloid to those atoms.", "The remaining notes are on the crystal's structure and ground state.", "The gap of a halide in r²SCAN is typically 25 to 35% too narrow, by our tests."], "values": {"mean_charges_e": {"Cs": 0.89, "Rb": 0.89, "F": -0.89}, "mean_basin_volumes_Å3": {"Cs": 35.8, "Rb": 27.5, "F": 18.2}}, "structure": {"cell": {"a": 9.39, "c": 5.946}, "sites": [["Cs", "8h", 0.2011, 0.4017, 0], ["Rb", "2a", 0, 0, 0], ["F", "2b", 0, 0, 0.5], ["F", "8h", 0.0958, 0.7124, 0]], "relaxed_in": "r²SCAN", "starting_structure": "a calculated one from the Alexandria database"}, "ground_state": {"method": "r²SCAN", "program": "our DFT code", "energy_above_hull_meV_per_atom": 5, "magnetic_order": "none"}, "run_times": {"this_property": ["Our DFT code, r²SCAN single point with Bader charges (10 atoms, 160 k-points): 9 s on 4 vCPUs (AMD EPYC)."]}}